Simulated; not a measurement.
{"material": "amorphous La₀.₇Si₀.₃O₁.₄₁N₀.₁₆ on GaN", "family": "amorphous insulators on GaN and silicon carbide", "design": {"channel": "GaN", "host": "La", "guest": "Si", "share": 0.3, "nitrogen": 0.1}, "what": "one periodic stack of amorphous La₀.₇Si₀.₃O₁.₄₁N₀.₁₆ and GaN(0001), with two interfaces", "formula": "Ga120La28H18N128O63Si12", "method": "Quenched from the melt with the learned potential PET-MAD, and partly relaxed in r²SCAN with the channel's inner planes held. The barriers use this stack's line-up, HSE06 edges for the channel, and dielectric-dependent PBE0 edges for the vibrating glass. The channel is two mirrored halves, whose backs are capped with hydrogen and face each other across a gap.", "check_against_measurements": {"summary": "Barriers for holes were compared with 18 photoemission values from three groups, mostly of simple oxides on GaN. A change of insulator within one group's values was 0.63 eV off, against 1.03 eV for predicting no change, but among the metal oxides alone it was hardly better than predicting no change. Barriers for electrons failed the same check (1.6 eV off, no better than no change), and oxynitrides, the interface's own dipole and the other properties are unchecked.", "properties": {"barrier for holes": {"bar": "missed, with an error in a change of 0.63 eV, where 0.5 was allowed and predicting no change gives 1.03", "least_change_taken_as_resolved": "0.65 eV"}}, "failed": {"barrier for electrons": "an error in a change of 1.63 eV, against a bar of 0.50 and 1.60 for predicting no change"}}, "known_limit": "Against 12 measured cases on GaN and SiC, ten of this method's conduction edges were within about 0.8 eV, as often high as low. MgO's was about 3 eV too low, and that of an oxide of Al and Ti 1.5 eV too high. So a change in the barrier for electrons between insulators was no better than predicting none.", "caveats": ["By our own rule, a cell is partly crystallised if its cations' strongest Bragg peak is over half a perfect crystal's. Glassy ones have 0.15 to 0.4 of it, and some lie between.", "The hybrid's gaps of these glasses can miss those of real films by about 2 eV either way. Silica's is 9.9 eV against a measured 8.9 (Afanas'ev and Stesmans, 2000), and MgO's barriers on GaN are 2.3 eV for holes and 0.1 for electrons, against a measured 1.2 and 2.8 (Supardan and colleagues, 2019)."], "against_photoemission": "This very pair wasn't compared. In the check's La₂O₃ on GaN, the barrier for holes is 0.97 eV below one group's measured value. Nitrogen moves the valence edge, and this design may miss by another amount.", "quench_ps": 13.8, "partly_crystallised": false, "strongest_bragg_peak_of_the_cations": 0.19, "barriers_ev": {"electrons": 1.816, "holes": 0.361}, "r2scan_gap_at_one_k_point_ev": 1.803, "largest_force_left_ev_angstrom": 0.428, "structure_from_learned_potential": {"lattice_angstrom": [[9.567, 5.524, 0.0], [-9.567, 5.524, 0.0], [0.0, 0.0, 48.066]], "sites_fractional": [["Ga", 0.9949, 0.4976, 0.5759], ["Ga", 0.1716, 0.8327, 0.5857], ["Ga", 0.9956, 0.9962, 0.587], ["Ga", 0.1633, 0.3291, 0.5797], ["Ga", 0.3293, 0.6614, 0.5797], ["Ga", 0.33, 0.1621, 0.5842], ["Ga", 0.4917, 0.4966, 0.5841], ["Ga", 0.6556, 0.8305, 0.5871], ["Ga", 0.4981, 0.0028, 0.5803], ["Ga", 0.6646, 0.3294, 0.5859], ["Ga", 0.8278, 0.6655, 0.5855], ["Ga", 0.8271, 0.1616, 0.5827], ["N", 0.1627, 0.6642, 0.5694], ["N", 0.3289, 0.9966, 0.5694], ["N", 0.1594, 0.1594, 0.5703], ["N", 0.3306, 0.4963, 0.568], ["N", 0.495, 0.8319, 0.5698], ["N", 0.4993, 0.3331, 0.5716], ["N", 0.6605, 0.666, 0.5722], ["N", 0.828, 0.9935, 0.5719], ["N", 0.6663, 0.1684, 0.5687], ["N", 0.8278, 0.4989, 0.5706], ["N", 0.0001, 0.8309, 0.5728], ["N", 0.9937, 0.3292, 0.5696], ["Ga", 0.1675, 0.6687, 0.5284], ["Ga", 0.3322, 0.9996, 0.5293], ["Ga", 0.1655, 0.1639, 0.5298], ["Ga", 0.3342, 0.4995, 0.5282], ["Ga", 0.5012, 0.8339, 0.5292], ["Ga", 0.4999, 0.3332, 0.5305], ["Ga", 0.6656, 0.6671, 0.5307], ["Ga", 0.8329, 0.9981, 0.5307], ["Ga", 0.667, 0.1678, 0.529], ["Ga", 0.8299, 0.4998, 0.5292], ["Ga", 0.0004, 0.8336, 0.5311], ["Ga", 0.9989, 0.3312, 0.5283], ["N", 0.0, 0.5, 0.5164], ["N", 0.1667, 0.8333, 0.5164], ["N", 0.0, 0.0, 0.5164], ["N", 0.1667, 0.3333, 0.5164], ["N", 0.3333, 0.6667, 0.5164], ["N", 0.3333, 0.1667, 0.5164], ["N", 0.5, 0.5, 0.5164], ["N", 0.6667, 0.8333, 0.5164], ["N", 0.5, 0.0, 0.5164], ["N", 0.6667, 0.3333, 0.5164], ["N", 0.8333, 0.6667, 0.5164], ["N", 0.8333, 0.1667, 0.5164], ["Ga", 0.0, 0.5, 0.4757], ["Ga", 0.1667, 0.8333, 0.4757], ["Ga", 0.0, 0.0, 0.4757], ["Ga", 0.1667, 0.3333, 0.4757], ["Ga", 0.3333, 0.6667, 0.4757], ["Ga", 0.3333, 0.1667, 0.4757], ["Ga", 0.5, 0.5, 0.4757], ["Ga", 0.6667, 0.8333, 0.4757], ["Ga", 0.5, 0.0, 0.4757], ["Ga", 0.6667, 0.3333, 0.4757], ["Ga", 0.8333, 0.6667, 0.4757], ["Ga", 0.8333, 0.1667, 0.4757], ["N", 0.1667, 0.6667, 0.4623], ["N", 0.3333, 1.0, 0.4623], ["N", 0.1667, 0.1667, 0.4623], ["N", 0.3333, 0.5, 0.4623], ["N", 0.5, 0.8333, 0.4623], ["N", 0.5, 0.3333, 0.4623], ["N", 0.6667, 0.6667, 0.4623], ["N", 0.8333, 1.0, 0.4623], ["N", 0.6667, 0.1667, 0.4623], ["N", 0.8333, 0.5, 0.4623], ["N", 0.0, 0.8333, 0.4623], ["N", 1.0, 0.3333, 0.4623], ["Ga", 0.1667, 0.6667, 0.4216], ["Ga", 0.3333, 1.0, 0.4216], ["Ga", 0.1667, 0.1667, 0.4216], ["Ga", 0.3333, 0.5, 0.4216], ["Ga", 0.5, 0.8333, 0.4216], ["Ga", 0.5, 0.3333, 0.4216], ["Ga", 0.6667, 0.6667, 0.4216], ["Ga", 0.8333, 1.0, 0.4216], ["Ga", 0.6667, 0.1667, 0.4216], ["Ga", 0.8333, 0.5, 0.4216], ["Ga", 0.0, 0.8333, 0.4216], ["Ga", 1.0, 0.3333, 0.4216], ["N", 0.0, 0.5, 0.4083], ["N", 0.1667, 0.8333, 0.4083], ["N", 0.0, 0.0, 0.4083], ["N", 0.1667, 0.3333, 0.4083], ["N", 0.3333, 0.6667, 0.4083], ["N", 0.3333, 0.1667, 0.4083], ["N", 0.5, 0.5, 0.4083], ["N", 0.6667, 0.8333, 0.4083], ["N", 0.5, 0.0, 0.4083], ["N", 0.6667, 0.3333, 0.4083], ["N", 0.8333, 0.6667, 0.4083], ["N", 0.8333, 0.1667, 0.4083], ["Ga", 0.0, 0.5, 0.3676], ["Ga", 0.1667, 0.8333, 0.3676], ["Ga", 0.0, 0.0, 0.3676], ["Ga", 0.1667, 0.3333, 0.3676], ["Ga", 0.3333, 0.6667, 0.3676], ["Ga", 0.3333, 0.1667, 0.3676], ["Ga", 0.5, 0.5, 0.3676], ["Ga", 0.6667, 0.8333, 0.3676], ["Ga", 0.5, 0.0, 0.3676], ["Ga", 0.6667, 0.3333, 0.3676], ["Ga", 0.8333, 0.6667, 0.3676], ["Ga", 0.8333, 0.1667, 0.3676], ["N", 0.1667, 0.6667, 0.3543], ["N", 0.3333, 1.0, 0.3543], ["N", 0.1667, 0.1667, 0.3543], ["N", 0.3333, 0.5, 0.3543], ["N", 0.5, 0.8333, 0.3543], ["N", 0.5, 0.3333, 0.3543], ["N", 0.6667, 0.6667, 0.3543], ["N", 0.8333, 1.0, 0.3543], ["N", 0.6667, 0.1667, 0.3543], ["N", 0.8333, 0.5, 0.3543], ["N", 0.0, 0.8333, 0.3543], ["N", 1.0, 0.3333, 0.3543], ["H", 0.3333, 1.0, 0.3331], ["H", 0.1667, 0.1667, 0.3331], ["H", 0.3333, 0.5, 0.3331], ["H", 0.5, 0.8333, 0.3331], ["H", 0.6667, 0.6667, 0.3331], ["H", 0.6667, 0.1667, 0.3331], ["H", 0.8333, 0.5, 0.3331], ["H", 0.0, 0.8333, 0.3331], ["H", 1.0, 0.3333, 0.3331], ["Ga", 0.0029, 0.4968, 0.0017], ["Ga", 0.172, 0.8379, 0.9974], ["Ga", 0.9989, 0.9974, 0.9956], ["Ga", 0.1713, 0.3336, 0.9959], ["Ga", 0.3368, 0.6646, 0.0077], ["Ga", 0.3371, 0.1706, 0.999], ["Ga", 0.5138, 0.53, 0.0021], ["Ga", 0.6543, 0.8164, 0.9993], ["Ga", 0.5012, 0.9977, 0.0014], ["Ga", 0.6692, 0.3425, 0.0033], ["Ga", 0.8432, 0.6692, 0.001], ["Ga", 0.8307, 0.1673, 0.997], ["N", 0.1697, 0.669, 0.0126], ["N", 0.3363, 0.0029, 0.0129], ["N", 0.1651, 0.1642, 0.0113], ["N", 0.3338, 0.4976, 0.015], ["N", 0.5013, 0.8332, 0.0155], ["N", 0.5006, 0.346, 0.0123], ["N", 0.6846, 0.6739, 0.0166], ["N", 0.8267, 0.9948, 0.0096], ["N", 0.6663, 0.1702, 0.0129], ["N", 0.8404, 0.5035, 0.0151], ["N", 0.0075, 0.8372, 0.0121], ["N", 0.0021, 0.3291, 0.0124], ["Ga", 0.1655, 0.6677, 0.0546], ["Ga", 0.3332, 0.0004, 0.0537], ["Ga", 0.1657, 0.166, 0.0525], ["Ga", 0.3323, 0.4969, 0.0553], ["Ga", 0.5021, 0.8348, 0.0557], ["Ga", 0.499, 0.3344, 0.0539], ["Ga", 0.6692, 0.6677, 0.0558], ["Ga", 0.8331, 0.9993, 0.0522], ["Ga", 0.6677, 0.167, 0.054], ["Ga", 0.8343, 0.5013, 0.0551], ["Ga", 0.0012, 0.8349, 0.0532], ["Ga", 0.0005, 0.3317, 0.0533], ["N", 0.0, 0.5, 0.0673], ["N", 0.1667, 0.8333, 0.0673], ["N", 0.0, 0.0, 0.0673], ["N", 0.1667, 0.3333, 0.0673], ["N", 0.3333, 0.6667, 0.0673], ["N", 0.3333, 0.1667, 0.0673], ["N", 0.5, 0.5, 0.0673], ["N", 0.6667, 0.8333, 0.0673], ["N", 0.5, 0.0, 0.0673], ["N", 0.6667, 0.3333, 0.0673], ["N", 0.8333, 0.6667, 0.0673], ["N", 0.8333, 0.1667, 0.0673], ["Ga", 0.0, 0.5, 0.1081], ["Ga", 0.1667, 0.8333, 0.1081], ["Ga", 0.0, 0.0, 0.1081], ["Ga", 0.1667, 0.3333, 0.1081], ["Ga", 0.3333, 0.6667, 0.1081], ["Ga", 0.3333, 0.1667, 0.1081], ["Ga", 0.5, 0.5, 0.1081], ["Ga", 0.6667, 0.8333, 0.1081], ["Ga", 0.5, 0.0, 0.1081], ["Ga", 0.6667, 0.3333, 0.1081], ["Ga", 0.8333, 0.6667, 0.1081], ["Ga", 0.8333, 0.1667, 0.1081], ["N", 0.1667, 0.6667, 0.1214], ["N", 0.3333, 1.0, 0.1214], ["N", 0.1667, 0.1667, 0.1214], ["N", 0.3333, 0.5, 0.1214], ["N", 0.5, 0.8333, 0.1214], ["N", 0.5, 0.3333, 0.1214], ["N", 0.6667, 0.6667, 0.1214], ["N", 0.8333, 1.0, 0.1214], ["N", 0.6667, 0.1667, 0.1214], ["N", 0.8333, 0.5, 0.1214], ["N", 0.0, 0.8333, 0.1214], ["N", 1.0, 0.3333, 0.1214], ["Ga", 0.1667, 0.6667, 0.1621], ["Ga", 0.3333, 1.0, 0.1621], ["Ga", 0.1667, 0.1667, 0.1621], ["Ga", 0.3333, 0.5, 0.1621], ["Ga", 0.5, 0.8333, 0.1621], ["Ga", 0.5, 0.3333, 0.1621], ["Ga", 0.6667, 0.6667, 0.1621], ["Ga", 0.8333, 1.0, 0.1621], ["Ga", 0.6667, 0.1667, 0.1621], ["Ga", 0.8333, 0.5, 0.1621], ["Ga", 0.0, 0.8333, 0.1621], ["Ga", 1.0, 0.3333, 0.1621], ["N", 0.0, 0.5, 0.1754], ["N", 0.1667, 0.8333, 0.1754], ["N", 0.0, 0.0, 0.1754], ["N", 0.1667, 0.3333, 0.1754], ["N", 0.3333, 0.6667, 0.1754], ["N", 0.3333, 0.1667, 0.1754], ["N", 0.5, 0.5, 0.1754], ["N", 0.6667, 0.8333, 0.1754], ["N", 0.5, 0.0, 0.1754], ["N", 0.6667, 0.3333, 0.1754], ["N", 0.8333, 0.6667, 0.1754], ["N", 0.8333, 0.1667, 0.1754], ["Ga", 0.0, 0.5, 0.2161], ["Ga", 0.1667, 0.8333, 0.2161], ["Ga", 0.0, 0.0, 0.2161], ["Ga", 0.1667, 0.3333, 0.2161], ["Ga", 0.3333, 0.6667, 0.2161], ["Ga", 0.3333, 0.1667, 0.2161], ["Ga", 0.5, 0.5, 0.2161], ["Ga", 0.6667, 0.8333, 0.2161], ["Ga", 0.5, 0.0, 0.2161], ["Ga", 0.6667, 0.3333, 0.2161], ["Ga", 0.8333, 0.6667, 0.2161], ["Ga", 0.8333, 0.1667, 0.2161], ["N", 0.1667, 0.6667, 0.2295], ["N", 0.3333, 1.0, 0.2295], ["N", 0.1667, 0.1667, 0.2295], ["N", 0.3333, 0.5, 0.2295], ["N", 0.5, 0.8333, 0.2295], ["N", 0.5, 0.3333, 0.2295], ["N", 0.6667, 0.6667, 0.2295], ["N", 0.8333, 1.0, 0.2295], ["N", 0.6667, 0.1667, 0.2295], ["N", 0.8333, 0.5, 0.2295], ["N", 0.0, 0.8333, 0.2295], ["N", 1.0, 0.3333, 0.2295], ["H", 0.3333, 1.0, 0.2507], ["H", 0.1667, 0.1667, 0.2507], ["H", 0.3333, 0.5, 0.2507], ["H", 0.5, 0.8333, 0.2507], ["H", 0.6667, 0.6667, 0.2507], ["H", 0.6667, 0.1667, 0.2507], ["H", 0.8333, 0.5, 0.2507], ["H", 0.0, 0.8333, 0.2507], ["H", 1.0, 0.3333, 0.2507], ["O", 0.1717, 0.3523, 0.6174], ["La", 0.3204, 0.5418, 0.7938], ["O", 0.8506, 0.3563, 0.7867], ["O", 0.8015, 0.1517, 0.6211], ["Si", 0.3626, 0.2889, 0.8851], ["La", 0.2416, 0.1625, 0.7858], ["O", 0.6162, 0.2905, 0.7322], ["O", 0.0232, 0.7499, 0.8694], ["La", 0.7888, 0.9751, 0.6559], ["Si", 0.5014, 0.846, 0.7209], ["O", 0.3787, 0.3832, 0.801], ["N", 0.2557, 0.4741, 0.6656], ["Si", 0.3016, 0.4912, 0.6323], ["O", 0.6504, 0.4955, 0.7687], ["La", 0.3863, 0.1323, 0.7096], ["O", 0.7824, 0.0686, 0.7945], ["O", 0.9145, 0.3044, 0.7375], ["La", 0.4919, 0.1306, 0.8687], ["La", 0.4325, 0.4227, 0.943], ["O", 0.1376, 0.6388, 0.7101], ["O", 0.9819, 0.9865, 0.6262], ["O", 0.1961, 0.8114, 0.6233], ["O", 0.378, 0.7033, 0.7386], ["La", 0.4139, 0.5098, 0.7014], ["O", 0.5006, 0.7858, 0.6897], ["O", 0.2013, 0.447, 0.7234], ["La", 0.8784, 0.2883, 0.833], ["O", 0.006, 0.4841, 0.8573], ["N", 0.0547, 0.2906, 0.7855], ["O", 0.4696, 0.2721, 0.908], ["N", 0.1206, 0.5564, 0.7652], ["La", 0.6425, 0.4649, 0.6514], ["O", 0.4198, 0.3469, 0.737], ["La", 0.1985, 0.0174, 0.9301], ["O", 0.3671, 0.18, 0.9607], ["O", 0.7005, 0.3289, 0.8475], ["La", 0.501, 0.6186, 0.8762], ["O", 0.4252, 0.3186, 0.6779], ["O", 0.4376, 0.1625, 0.8131], ["O", 0.464, 0.3761, 0.8594], ["La", 0.0108, 0.3104, 0.9313], ["O", 0.6569, 0.8673, 0.8972], ["La", 0.4114, 0.8298, 0.6472], ["O", 0.6398, 0.6016, 0.9105], ["Si", 0.3712, 0.992, 0.8095], ["O", 0.4488, 0.4881, 0.6234], ["Si", 0.2057, 0.5913, 0.734], ["Si", 0.5925, 0.4233, 0.7388], ["La", 0.6779, 0.1351, 0.7546], ["O", 0.989, 0.9694, 0.9573], ["O", 0.8383, 0.4561, 0.9201], ["O", 0.4016, 0.9333, 0.8395], ["Si", 0.8446, 0.5041, 0.9519], ["O", 0.8195, 0.1864, 0.959], ["O", 0.6475, 0.0951, 0.6643], ["La", 0.2076, 0.6978, 0.8618], ["O", 0.8316, 0.8131, 0.6842], ["N", 0.6585, 0.5639, 0.7153], ["La", 0.5958, 0.1681, 0.9391], ["O", 0.9831, 0.5011, 0.9633], ["O", 0.7467, 0.0447, 0.8537], ["O", 0.3155, 0.3914, 0.8997], ["O", 0.3768, 0.6581, 0.8363], ["O", 0.3253, 0.6647, 0.8969], ["La", 0.598, 0.4304, 0.8161], ["La", 0.5824, 0.8838, 0.82], ["O", 0.6177, 0.8334, 0.6249], ["Si", 0.8191, 0.6767, 0.7024], ["O", 0.9893, 0.1636, 0.6822], ["O", 0.9409, 0.0208, 0.7613], ["O", 0.9087, 0.7493, 0.7892], ["O", 0.9021, 0.1088, 0.9015], ["O", 0.6509, 0.9036, 0.7365], ["La", 0.0132, 0.0164, 0.716], ["O", 0.5178, 0.0277, 0.6185], ["La", 0.735, 0.749, 0.7622], ["O", 0.8167, 0.6507, 0.6235], ["La", 0.0188, 0.8052, 0.6498], ["N", 0.1993, 0.919, 0.8027], ["O", 0.8481, 0.6498, 0.9608], ["La", 0.0255, 0.3875, 0.6899], ["N", 0.2019, 0.3604, 0.9576], ["Si", 0.9871, 0.3812, 0.7677], ["O", 0.1938, 0.8417, 0.9591], ["O", 0.5609, 0.7089, 0.7915], ["La", 0.0928, 0.7796, 0.7629], ["La", 0.7563, 0.7997, 0.9364], ["O", 0.0166, 0.0669, 0.8132], ["O", 0.3178, 0.6337, 0.6181], ["La", 0.3492, 0.7828, 0.9374], ["Si", 0.7474, 0.0335, 0.888], ["O", 0.1638, 0.0082, 0.682], ["O", 0.7269, 0.6425, 0.8451], ["N", 0.6793, 0.3143, 0.6251], ["O", 0.5129, 0.9681, 0.9639], ["Si", 0.9461, 0.1129, 0.7884], ["O", 0.2051, 0.0341, 0.7428], ["N", 0.556, 0.6735, 0.9684], ["O", 0.2527, 0.1269, 0.8789], ["O", 0.8663, 0.5989, 0.6795], ["La", 0.9741, 0.8512, 0.8321], ["La", 0.8153, 0.5399, 0.877], ["O", 0.6667, 0.1198, 0.8971], ["O", 0.3663, 0.9631, 0.911], ["O", 0.4781, 0.9721, 0.7882], ["O", 0.4677, 0.9733, 0.7217], ["Si", 0.6616, 0.1578, 0.6331], ["La", 0.2048, 0.1969, 0.6513], ["O", 0.9258, 0.7654, 0.728], ["O", 0.3121, 0.1436, 0.621], ["O", 0.6919, 0.3826, 0.9649]]}, "structure_after_r2scan": {"lattice_angstrom": [[9.567, 5.524, 0.0], [-9.567, 5.524, 0.0], [0.0, 0.0, 48.066]], "sites_fractional": [["Ga", 0.997, 0.4995, 0.5768], ["Ga", 0.175, 0.8345, 0.5859], ["Ga", 0.9991, 0.0006, 0.5875], ["Ga", 0.1668, 0.333, 0.5809], ["Ga", 0.3327, 0.6646, 0.5803], ["Ga", 0.3307, 0.1627, 0.5843], ["Ga", 0.4955, 0.4985, 0.5842], ["Ga", 0.6598, 0.8337, 0.588], ["Ga", 0.5002, 0.0043, 0.5806], ["Ga", 0.6662, 0.3312, 0.5861], ["Ga", 0.8328, 0.6694, 0.5858], ["Ga", 0.8291, 0.1635, 0.5831], ["N", 0.1653, 0.6653, 0.5696], ["N", 0.3317, 0.9982, 0.5693], ["N", 0.1619, 0.1637, 0.5704], ["N", 0.3338, 0.4992, 0.5683], ["N", 0.4988, 0.8343, 0.5701], ["N", 0.5003, 0.3337, 0.5716], ["N", 0.6641, 0.6686, 0.5725], ["N", 0.8306, 0.9962, 0.5721], ["N", 0.6684, 0.1703, 0.5689], ["N", 0.8301, 0.501, 0.5708], ["N", 0.0041, 0.835, 0.5728], ["N", 0.9966, 0.3313, 0.5701], ["Ga", 0.1678, 0.6687, 0.5288], ["Ga", 0.3326, 0.9998, 0.5295], ["Ga", 0.1655, 0.1645, 0.5301], ["Ga", 0.3343, 0.4997, 0.5286], ["Ga", 0.5017, 0.8343, 0.5296], ["Ga", 0.5, 0.3332, 0.5306], ["Ga", 0.666, 0.6676, 0.5311], ["Ga", 0.8331, 0.9982, 0.531], ["Ga", 0.6672, 0.1679, 0.5292], ["Ga", 0.8302, 0.5001, 0.5296], ["Ga", 0.001, 0.8343, 0.5314], ["Ga", 0.9992, 0.3314, 0.5288], ["N", 0.0, 0.5, 0.5164], ["N", 0.1667, 0.8333, 0.5164], ["N", 0.0, 0.0, 0.5164], ["N", 0.1667, 0.3333, 0.5164], ["N", 0.3333, 0.6667, 0.5164], ["N", 0.3333, 0.1667, 0.5164], ["N", 0.5, 0.5, 0.5164], ["N", 0.6667, 0.8333, 0.5164], ["N", 0.5, 0.0, 0.5164], ["N", 0.6667, 0.3333, 0.5164], ["N", 0.8333, 0.6667, 0.5164], ["N", 0.8333, 0.1667, 0.5164], ["Ga", 0.0, 0.5, 0.4757], ["Ga", 0.1667, 0.8333, 0.4757], ["Ga", 0.0, 0.0, 0.4757], ["Ga", 0.1667, 0.3333, 0.4757], ["Ga", 0.3333, 0.6667, 0.4757], ["Ga", 0.3333, 0.1667, 0.4757], ["Ga", 0.5, 0.5, 0.4757], ["Ga", 0.6667, 0.8333, 0.4757], ["Ga", 0.5, 0.0, 0.4757], ["Ga", 0.6667, 0.3333, 0.4757], ["Ga", 0.8333, 0.6667, 0.4757], ["Ga", 0.8333, 0.1667, 0.4757], ["N", 0.1667, 0.6667, 0.4623], ["N", 0.3333, 1.0, 0.4623], ["N", 0.1667, 0.1667, 0.4623], ["N", 0.3333, 0.5, 0.4623], ["N", 0.5, 0.8333, 0.4623], ["N", 0.5, 0.3333, 0.4623], ["N", 0.6667, 0.6667, 0.4623], ["N", 0.8333, 1.0, 0.4623], ["N", 0.6667, 0.1667, 0.4623], ["N", 0.8333, 0.5, 0.4623], ["N", 0.0, 0.8333, 0.4623], ["N", 1.0, 0.3333, 0.4623], ["Ga", 0.1667, 0.6667, 0.4216], ["Ga", 0.3333, 1.0, 0.4216], ["Ga", 0.1667, 0.1667, 0.4216], ["Ga", 0.3333, 0.5, 0.4216], ["Ga", 0.5, 0.8333, 0.4216], ["Ga", 0.5, 0.3333, 0.4216], ["Ga", 0.6667, 0.6667, 0.4216], ["Ga", 0.8333, 1.0, 0.4216], ["Ga", 0.6667, 0.1667, 0.4216], ["Ga", 0.8333, 0.5, 0.4216], ["Ga", 0.0, 0.8333, 0.4216], ["Ga", 1.0, 0.3333, 0.4216], ["N", 0.0, 0.5, 0.4083], ["N", 0.1667, 0.8333, 0.4083], ["N", 0.0, 0.0, 0.4083], ["N", 0.1667, 0.3333, 0.4083], ["N", 0.3333, 0.6667, 0.4083], ["N", 0.3333, 0.1667, 0.4083], ["N", 0.5, 0.5, 0.4083], ["N", 0.6667, 0.8333, 0.4083], ["N", 0.5, 0.0, 0.4083], ["N", 0.6667, 0.3333, 0.4083], ["N", 0.8333, 0.6667, 0.4083], ["N", 0.8333, 0.1667, 0.4083], ["Ga", 0.0, 0.5, 0.3676], ["Ga", 0.1667, 0.8333, 0.3676], ["Ga", 0.0, 0.0, 0.3676], ["Ga", 0.1667, 0.3333, 0.3676], ["Ga", 0.3333, 0.6667, 0.3676], ["Ga", 0.3333, 0.1667, 0.3676], ["Ga", 0.5, 0.5, 0.3676], ["Ga", 0.6667, 0.8333, 0.3676], ["Ga", 0.5, 0.0, 0.3676], ["Ga", 0.6667, 0.3333, 0.3676], ["Ga", 0.8333, 0.6667, 0.3676], ["Ga", 0.8333, 0.1667, 0.3676], ["N", 0.1667, 0.6667, 0.3543], ["N", 0.3333, 1.0, 0.3543], ["N", 0.1667, 0.1667, 0.3543], ["N", 0.3333, 0.5, 0.3543], ["N", 0.5, 0.8333, 0.3543], ["N", 0.5, 0.3333, 0.3543], ["N", 0.6667, 0.6667, 0.3543], ["N", 0.8333, 1.0, 0.3543], ["N", 0.6667, 0.1667, 0.3543], ["N", 0.8333, 0.5, 0.3543], ["N", 0.0, 0.8333, 0.3543], ["N", 1.0, 0.3333, 0.3543], ["H", 0.3333, 1.0, 0.3331], ["H", 0.1667, 0.1667, 0.3331], ["H", 0.3333, 0.5, 0.3331], ["H", 0.5, 0.8333, 0.3331], ["H", 0.6667, 0.6667, 0.3331], ["H", 0.6667, 0.1667, 0.3331], ["H", 0.8333, 0.5, 0.3331], ["H", 0.0, 0.8333, 0.3331], ["H", 1.0, 0.3333, 0.3331], ["Ga", 0.002, 0.4973, 0.0004], ["Ga", 0.1689, 0.8332, 0.997], ["Ga", 0.9938, 0.9923, 0.9948], ["Ga", 0.1669, 0.3328, 0.9966], ["Ga", 0.3531, 0.6619, 0.002], ["Ga", 0.3306, 0.1651, 0.9978], ["Ga", 0.5047, 0.5213, 0.0026], ["Ga", 0.6483, 0.8172, 0.0014], ["Ga", 0.4965, 0.993, 0.0021], ["Ga", 0.6666, 0.3394, 0.0028], ["Ga", 0.839, 0.6665, 0.0005], ["Ga", 0.8259, 0.1638, 0.9977], ["N", 0.1759, 0.6658, 0.0106], ["N", 0.3317, 0.0003, 0.0127], ["N", 0.1602, 0.1603, 0.0107], ["N", 0.3281, 0.4905, 0.016], ["N", 0.499, 0.8347, 0.0172], ["N", 0.4968, 0.3405, 0.0119], ["N", 0.6789, 0.6697, 0.0157], ["N", 0.825, 0.9928, 0.0102], ["N", 0.6619, 0.1676, 0.0131], ["N", 0.8379, 0.5016, 0.0146], ["N", 0.0041, 0.8335, 0.0119], ["N", 0.9969, 0.3279, 0.0123], ["Ga", 0.1686, 0.6675, 0.0528], ["Ga", 0.3324, 0.0001, 0.0534], ["Ga", 0.1652, 0.1657, 0.052], ["Ga", 0.3314, 0.4979, 0.0553], ["Ga", 0.4999, 0.8337, 0.0561], ["Ga", 0.4981, 0.3338, 0.0535], ["Ga", 0.669, 0.6673, 0.0553], ["Ga", 0.833, 0.9992, 0.0524], ["Ga", 0.6668, 0.1665, 0.0539], ["Ga", 0.8345, 0.5011, 0.0547], ["Ga", 0.0012, 0.8346, 0.0529], ["Ga", 0.0002, 0.3323, 0.053], ["N", 0.0, 0.5, 0.0673], ["N", 0.1667, 0.8333, 0.0673], ["N", 0.0, 0.0, 0.0673], ["N", 0.1667, 0.3333, 0.0673], ["N", 0.3333, 0.6667, 0.0673], ["N", 0.3333, 0.1667, 0.0673], ["N", 0.5, 0.5, 0.0673], ["N", 0.6667, 0.8333, 0.0673], ["N", 0.5, 0.0, 0.0673], ["N", 0.6667, 0.3333, 0.0673], ["N", 0.8333, 0.6667, 0.0673], ["N", 0.8333, 0.1667, 0.0673], ["Ga", 0.0, 0.5, 0.1081], ["Ga", 0.1667, 0.8333, 0.1081], ["Ga", 0.0, 0.0, 0.1081], ["Ga", 0.1667, 0.3333, 0.1081], ["Ga", 0.3333, 0.6667, 0.1081], ["Ga", 0.3333, 0.1667, 0.1081], ["Ga", 0.5, 0.5, 0.1081], ["Ga", 0.6667, 0.8333, 0.1081], ["Ga", 0.5, 0.0, 0.1081], ["Ga", 0.6667, 0.3333, 0.1081], ["Ga", 0.8333, 0.6667, 0.1081], ["Ga", 0.8333, 0.1667, 0.1081], ["N", 0.1667, 0.6667, 0.1214], ["N", 0.3333, 1.0, 0.1214], ["N", 0.1667, 0.1667, 0.1214], ["N", 0.3333, 0.5, 0.1214], ["N", 0.5, 0.8333, 0.1214], ["N", 0.5, 0.3333, 0.1214], ["N", 0.6667, 0.6667, 0.1214], ["N", 0.8333, 1.0, 0.1214], ["N", 0.6667, 0.1667, 0.1214], ["N", 0.8333, 0.5, 0.1214], ["N", 0.0, 0.8333, 0.1214], ["N", 1.0, 0.3333, 0.1214], ["Ga", 0.1667, 0.6667, 0.1621], ["Ga", 0.3333, 1.0, 0.1621], ["Ga", 0.1667, 0.1667, 0.1621], ["Ga", 0.3333, 0.5, 0.1621], ["Ga", 0.5, 0.8333, 0.1621], ["Ga", 0.5, 0.3333, 0.1621], ["Ga", 0.6667, 0.6667, 0.1621], ["Ga", 0.8333, 1.0, 0.1621], ["Ga", 0.6667, 0.1667, 0.1621], ["Ga", 0.8333, 0.5, 0.1621], ["Ga", 0.0, 0.8333, 0.1621], ["Ga", 1.0, 0.3333, 0.1621], ["N", 0.0, 0.5, 0.1754], ["N", 0.1667, 0.8333, 0.1754], ["N", 0.0, 0.0, 0.1754], ["N", 0.1667, 0.3333, 0.1754], ["N", 0.3333, 0.6667, 0.1754], ["N", 0.3333, 0.1667, 0.1754], ["N", 0.5, 0.5, 0.1754], ["N", 0.6667, 0.8333, 0.1754], ["N", 0.5, 0.0, 0.1754], ["N", 0.6667, 0.3333, 0.1754], ["N", 0.8333, 0.6667, 0.1754], ["N", 0.8333, 0.1667, 0.1754], ["Ga", 0.0, 0.5, 0.2161], ["Ga", 0.1667, 0.8333, 0.2161], ["Ga", 0.0, 0.0, 0.2161], ["Ga", 0.1667, 0.3333, 0.2161], ["Ga", 0.3333, 0.6667, 0.2161], ["Ga", 0.3333, 0.1667, 0.2161], ["Ga", 0.5, 0.5, 0.2161], ["Ga", 0.6667, 0.8333, 0.2161], ["Ga", 0.5, 0.0, 0.2161], ["Ga", 0.6667, 0.3333, 0.2161], ["Ga", 0.8333, 0.6667, 0.2161], ["Ga", 0.8333, 0.1667, 0.2161], ["N", 0.1667, 0.6667, 0.2295], ["N", 0.3333, 1.0, 0.2295], ["N", 0.1667, 0.1667, 0.2295], ["N", 0.3333, 0.5, 0.2295], ["N", 0.5, 0.8333, 0.2295], ["N", 0.5, 0.3333, 0.2295], ["N", 0.6667, 0.6667, 0.2295], ["N", 0.8333, 1.0, 0.2295], ["N", 0.6667, 0.1667, 0.2295], ["N", 0.8333, 0.5, 0.2295], ["N", 0.0, 0.8333, 0.2295], ["N", 1.0, 0.3333, 0.2295], ["H", 0.3333, 1.0, 0.2507], ["H", 0.1667, 0.1667, 0.2507], ["H", 0.3333, 0.5, 0.2507], ["H", 0.5, 0.8333, 0.2507], ["H", 0.6667, 0.6667, 0.2507], ["H", 0.6667, 0.1667, 0.2507], ["H", 0.8333, 0.5, 0.2507], ["H", 0.0, 0.8333, 0.2507], ["H", 1.0, 0.3333, 0.2507], ["O", 0.1817, 0.3631, 0.6185], ["La", 0.3471, 0.5828, 0.7952], ["O", 0.8783, 0.3975, 0.7866], ["O", 0.8049, 0.1585, 0.6214], ["Si", 0.3447, 0.2702, 0.8814], ["La", 0.2838, 0.2059, 0.7834], ["O", 0.646, 0.3166, 0.7337], ["O", 0.0655, 0.815, 0.8795], ["La", 0.8044, 0.9921, 0.6575], ["Si", 0.5402, 0.8742, 0.7217], ["O", 0.4067, 0.4241, 0.8019], ["N", 0.2813, 0.49, 0.6664], ["Si", 0.3162, 0.5015, 0.6327], ["O", 0.6852, 0.531, 0.7688], ["La", 0.4183, 0.1527, 0.7101], ["O", 0.8226, 0.0985, 0.7946], ["O", 0.9458, 0.3412, 0.7383], ["La", 0.5588, 0.1935, 0.8657], ["La", 0.4088, 0.4074, 0.9408], ["O", 0.1819, 0.6642, 0.707], ["O", 0.9863, 0.9961, 0.6265], ["O", 0.2007, 0.8117, 0.6232], ["O", 0.4139, 0.7328, 0.7391], ["La", 0.4416, 0.5328, 0.7026], ["O", 0.5377, 0.8123, 0.6905], ["O", 0.2348, 0.4752, 0.7262], ["La", 0.9299, 0.3467, 0.8323], ["O", 0.0463, 0.5539, 0.8554], ["N", 0.0847, 0.3431, 0.7884], ["O", 0.4339, 0.2348, 0.9057], ["N", 0.1499, 0.5991, 0.7642], ["La", 0.6649, 0.4808, 0.6528], ["O", 0.449, 0.3705, 0.7387], ["La", 0.1801, 0.9853, 0.9236], ["O", 0.3536, 0.17, 0.9594], ["O", 0.7489, 0.3836, 0.8471], ["La", 0.5014, 0.6123, 0.8753], ["O", 0.4501, 0.3368, 0.6784], ["O", 0.4909, 0.2065, 0.81], ["O", 0.4677, 0.3642, 0.859], ["La", 0.9946, 0.3035, 0.9325], ["O", 0.666, 0.8808, 0.8909], ["La", 0.4261, 0.8369, 0.6491], ["O", 0.6107, 0.6085, 0.916], ["Si", 0.4149, 0.0343, 0.8098], ["O", 0.4585, 0.4913, 0.6233], ["Si", 0.2409, 0.6247, 0.7338], ["Si", 0.6227, 0.4502, 0.7396], ["La", 0.7103, 0.1648, 0.7567], ["O", 0.9672, 0.957, 0.9567], ["O", 0.8225, 0.4656, 0.9182], ["O", 0.4461, 0.9853, 0.8409], ["Si", 0.828, 0.5, 0.9508], ["O", 0.8069, 0.1727, 0.9599], ["O", 0.6476, 0.0989, 0.6644], ["La", 0.2598, 0.7619, 0.8672], ["O", 0.8581, 0.8357, 0.6856], ["N", 0.6825, 0.5835, 0.715], ["La", 0.5662, 0.1496, 0.9397], ["O", 0.9664, 0.495, 0.9622], ["O", 0.771, 0.1016, 0.8545], ["O", 0.3044, 0.3766, 0.8967], ["O", 0.405, 0.7, 0.8381], ["O", 0.3334, 0.6616, 0.8991], ["La", 0.6293, 0.4744, 0.8164], ["La", 0.6187, 0.9162, 0.823], ["O", 0.6312, 0.8427, 0.6259], ["Si", 0.8448, 0.6986, 0.7035], ["O", 0.0112, 0.1789, 0.6828], ["O", 0.0104, 0.088, 0.7618], ["O", 0.944, 0.8023, 0.7943], ["O", 0.9073, 0.1067, 0.9025], ["O", 0.6895, 0.93, 0.7374], ["La", 0.0417, 0.0339, 0.7168], ["O", 0.5208, 0.0296, 0.6186], ["La", 0.7677, 0.7831, 0.7651], ["O", 0.8311, 0.6604, 0.6237], ["La", 0.0371, 0.827, 0.6496], ["N", 0.2415, 0.9657, 0.8051], ["O", 0.8271, 0.6419, 0.9609], ["La", 0.0571, 0.4119, 0.6918], ["N", 0.1919, 0.3672, 0.9582], ["Si", 0.0164, 0.4244, 0.768], ["O", 0.177, 0.8329, 0.9586], ["O", 0.5961, 0.7372, 0.7947], ["La", 0.1198, 0.8157, 0.767], ["La", 0.7387, 0.8146, 0.9362], ["O", 0.0657, 0.124, 0.8147], ["O", 0.3316, 0.6434, 0.6185], ["La", 0.3278, 0.7556, 0.9406], ["Si", 0.7588, 0.0521, 0.8874], ["O", 0.1914, 0.0275, 0.6825], ["O", 0.7236, 0.6511, 0.8511], ["N", 0.6784, 0.3173, 0.6253], ["O", 0.4973, 0.9546, 0.9646], ["Si", 0.9918, 0.1635, 0.7895], ["O", 0.2402, 0.0559, 0.7429], ["N", 0.509, 0.672, 0.973], ["O", 0.2238, 0.1179, 0.8714], ["O", 0.8952, 0.6238, 0.6804], ["La", 0.0513, 0.9316, 0.8371], ["La", 0.8648, 0.5909, 0.8768], ["O", 0.6772, 0.1307, 0.9006], ["O", 0.3464, 0.9273, 0.9102], ["O", 0.5118, 0.9968, 0.7893], ["O", 0.5081, 0.0022, 0.7228], ["Si", 0.6635, 0.1617, 0.6332], ["La", 0.2275, 0.2144, 0.6526], ["O", 0.9489, 0.7841, 0.73], ["O", 0.3031, 0.1333, 0.6206], ["O", 0.6803, 0.3707, 0.9641]]}, "definitions": "The barrier for holes is the channel's valence edge less the insulator's, and that for electrons is the insulator's conduction edge less the channel's. By our own rule, the glass's valence edge passes over one filled level for every 20 anions, which in oxides usually puts it 0.2 to 0.7 eV under the highest, and with nitrogen can put it further. Its conduction edge passes over up to as many empty levels that are spread over fewer than ten atoms.", "run_times": ["r²SCAN and HSE06 on the channel's crystal (4 atoms): 11 s on 16 vCPUs (Intel Xeon).", "melt, quench and vibrations of the glass with PET-MAD, 6 runs (103 atoms): 1,411 to 2,425 s each on 4 vCPUs (AMD EPYC).", "r²SCAN relaxation of the glass in the DFT code, 6 runs (103 atoms): 121 to 479 s each on 16 vCPUs (AMD EPYC).", "levels of the glass in the DFT code, once with HSE06 and twice with dielectric-dependent PBE0, 6 runs (103 atoms): 259 to 692 s each on 16 vCPUs (AMD EPYC, Intel Xeon).", "melt and quench of the insulator on the channel with PET-MAD, 10 runs (279 atoms): 893 to 1,565 s each on 16 vCPUs (AMD EPYC, Intel Xeon).", "r²SCAN relaxation of the stack in the DFT code, 10 runs (369 atoms): 496 to 1,208 s each on 16 vCPUs (AMD EPYC, Intel Xeon)."]}